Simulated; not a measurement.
{"formula": "K2Ti6O13", "space_group": "C2/m", "property": "surface energy and band edges", "of": {"face": "(0 1 0)", "termination": "K2Ti6O13, with K2Ti6O13 at 1.89 Å beneath it as cut"}, "method": {"name": "r²SCAN on a slab, with HSE06 for the band edges that are marked so", "program": "dft", "known_error": "In our tests on ten faces, ionisation energies were on average 0.4 eV off in HSE06 and 0.8 in r²SCAN, and up to 1.1 and 1.7 too low (MgO), and seven faces' affinities 0.3 and 0.4 eV off on average, and up to 0.9 and 1.2; the surface energy is untested."}, "notes": ["The band edges are the crystal's own, and leave out the face's states in the gap.", "The cut breaks 11.4 K–O (2.68 to 3.10 Å) and 8.5 Ti–O (1.94 to 1.97 Å) bonds per nm², for the two new faces together.", "The slab is bare and stoichiometric. A learned potential (PET-OMat) chose its cut and starting positions, from which r²SCAN relaxed it, with its middle held. A reconstruction may have been missed.", "The remaining notes are on the crystal's structure and ground state.", "In a wide-gap oxide of Ti, V, Nb, Ta, Mo or W, the gap in r²SCAN is typically 0 to 15% below the measured edge of absorption, by our tests."], "values": {"surface_energy_J_per_m2": 0.86, "ionisation_energy_eV": 6.46, "electron_affinity_eV": 3.17, "ionisation_energy_hse06_eV": 7.19, "electron_affinity_hse06_eV": 2.7, "gap_at_face_eV": 3.04, "filled_surface_states_above_valence_top_eV": 0.25, "tensile_surface_stress_averaged_over_directions_N_per_m": 1.7, "outer_atoms_move_out_from_slab_middle_A": {"K": 0.01, "Ti": -0.09, "O": {"least": -0.19, "greatest": 0.38}}}, "structure": {"cell": {"a": 15.625, "b": 3.787, "c": 9.138, "beta": 99.81}, "sites": [["K", "4i", 0.4545, 0, 0.2448], ["Ti", "4i", 0.1146, 0, 0.0965], ["Ti", "4i", 0.1709, 0, 0.4376], ["Ti", "4i", 0.2319, 0, 0.7761], ["O", "2a", 0, 0, 0], ["O", "4i", 0.0779, 0, 0.2908], ["O", "4i", 0.1346, 0, 0.6159], ["O", "4i", 0.1669, 0, 0.9157], ["O", "4i", 0.2392, 0, 0.2406], ["O", "4i", 0.2965, 0, 0.5716], ["O", "4i", 0.3581, 0, 0.887]], "relaxed_in": "r²SCAN", "starting_structure": "a measured one from the Crystallography Open Database", "slab": {"atoms": 189, "thickness_A": 17.0, "surface_cell": {"a": 9.14, "b": 15.63, "gamma": 80.2}}}, "ground_state": {"method": "r²SCAN", "program": "dft", "energy_above_hull_meV_per_atom": 0, "magnetic_order": "none"}, "run_times": {"this_property": ["The learned potential PET-OMat, first guess at the structure, which DFT may not use (21 atoms): 12 s on 4 vCPUs (AMD EPYC).", "The learned potential PET-OMat, screening and relaxations of candidate slabs, 3 runs (at most 128 atoms): from 1.8 min (1 face) to 16 min (17 faces) on 16 vCPUs, summing to 20 min.", "r²SCAN relaxation in a fixed cell, 6 runs (cell with vacuum): from 30 s (84 atoms, 6 k-points, 6 steps) to 1.8 min (189 atoms, 4 k-points, 8 steps) on 16 vCPUs (AMD EPYC), summing to 5.3 min.", "r²SCAN single point, 6 runs: from 19 s (21 atoms, 48 k-points) to 94 s (126 atoms, 6 k-points, cell with vacuum) on 4 vCPUs, summing to 4.2 min.", "r²SCAN single point, 6 runs (cell with vacuum): from 19 s (126 atoms, 2 k-points) to 83 s (189 atoms, 6 k-points) on 16 vCPUs (AMD EPYC), summing to 4.2 min.", "r²SCAN single point with band energies, 3 runs (cell with vacuum): from 55 s (63 atoms, 12 k-points, bands at 24 k-points) to 2.1 min (189 atoms, 6 k-points, bands at 14 k-points) on 16 vCPUs, summing to 5.0 min.", "r²SCAN single point with band energies, 2 runs (21 atoms, bands at 1 k-point): 9 s (25 k-points) and 12 s (36 k-points) on 4 vCPUs (AMD EPYC).", "HSE06 single point with band energies (21 atoms, 25 k-points, bands at 5 k-points): 14 s on 16 vCPUs (AMD EPYC).", "HSE06 single point, 3 runs (cell with vacuum): from 87 s (42 atoms, 8 k-points) to 2.0 min (126 atoms, 2 k-points) on 16 vCPUs (AMD EPYC), summing to 5.4 min.", "Together these used 11 vCPU-hours.", "These runs were for 3 cuts of its faces together."]}}